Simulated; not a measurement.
{"formula": "NbNi3", "space_group": "Pmmn", "property": "relaxed structure and formation energy", "method": {"name": "r²SCAN", "program": "dft", "known_error": "On alloys and other crystals with few anions or none in our tests, it missed measured formation enthalpies by 0.05 eV per atom and volumes by 1.5% on average."}, "notes": ["A learned potential took the relaxation's first steps, and DFT finished it. No distortion of lower symmetry was looked for, except any that an order of spins or orbitals brings, so the crystal may be unstable against one.", "The hull is built from a list of measured and predicted phases of these elements, in the same method. Most of those were relaxed by a learned potential and then loosely by DFT, which in a few left the potential's cell as it was.", "In our tests the cohesive energies of 22 transition metals missed by 0.4 eV per atom on average, and a compound carries its elements' errors in proportion.", "The states at the Fermi level are averaged over about 0.1 eV.", "A label such as Ni1 counts that element's sites, in the structure's order.", "The formation energy is relative to bcc Nb and ferromagnetic fcc Ni.", "The relaxed crystal is itself among the listed phases, one from the Materials Project."], "structure": {"origin_choice": 2, "cell": {"a": 4.214, "b": 5.065, "c": 4.513}, "sites": [["Nb", "2a", 0.25, 0.25, 0.1507], ["Ni", "2b", 0.25, 0.75, 0.1837], ["Ni", "4e", 0.25, 0.001, 0.6584]], "relaxed_in": "r²SCAN", "before_relaxation": {"source": "a measured one from the Crystallography Open Database", "space_group": "Pmmn", "origin_choice": 2, "cell": {"a": 4.25, "b": 5.11, "c": 4.54}, "sites": [["Nb", "2a", 0.25, 0.25, 0.167], ["Ni", "2b", 0.25, 0.75, 0.167], ["Ni", "4e", 0.25, 0, 0.667]]}}, "values": {"formation_energy_eV_per_atom": -0.281, "energy_above_hull_meV_per_atom": 0, "cohesive_energy_eV_per_atom": 5.38, "band_gap_eV": 0.0, "states_at_fermi_level_per_eV_per_atom": 0.63, "unenhanced_sommerfeld_coefficient_mJ_per_K2_per_mol_of_atoms": 1.49, "density_g_per_cm3": 9.28, "volume_Å3_per_atom": 12.04, "magnetic_order": "none", "dimensions_of_bonding": 3, "is_polar": false, "nearest_neighbours_Å": {"Ni–Ni": 2.49, "Nb–Ni": 2.54}, "neighbours": {"Nb": "12 Ni at 2.54 to 2.62 Å [anticuboctahedron]", "Ni1": "8 Ni (2 at 2.49, 4 at 2.56 and 2 at 2.69 Å) and 4 Nb (2 at 2.54 and 2 at 2.59 Å) [anticuboctahedron]", "Ni2": "8 Ni at 2.49 to 2.69 Å and 4 Nb (1 at 2.55, 2 at 2.61 and 1 at 2.62 Å) [anticuboctahedron]"}, "shortest_distances_of_other_pairs_Å": {"Nb–Nb": 3.56}, "lowest_mixture_of_other_formulas": [{"formula": "NbNi5", "space_group": "F-43m", "share_of_atoms": 0.5, "formation_energy_eV_per_atom": -0.177, "structure_is_from": "Alexandria"}, {"formula": "NbNi2", "space_group": "I4/mmm", "share_of_atoms": 0.5, "formation_energy_eV_per_atom": -0.229, "structure_is_by_analogy": true}], "energy_above_that_mixture_meV_per_atom": -79}, "measured": ["Measured at an unlisted temperature: a = 4.250 Å, b = 5.110 Å and c = 4.540 Å (Zhurnal Neorganicheskoi Khimii 3, 1626, 1958; COD 1522733). The relaxed volume is 2.3% smaller. In the measured cell, the relaxed fractional coordinates put every atom within 0.08 Å of its measured place.", "The measured enthalpy of formation is −0.33 ± 0.049 eV per atom, by calorimetry, taken here to be of the form with space group Pmmn (quoted by Sun et al., arXiv:2204.11813, 2022).", "A measured enthalpy of formation is usually for about 298 K, and from the elements in their standard states. It includes zero-point motion and the heat that the compound and its elements take up from 0 K, which a calculated formation energy leaves out.", "Measured: formation enthalpy -127.2 kJ/mol (powder, calorimetry).", "Measured: formation enthalpy -130 kJ/mol (give or take 0.049, by calorimetry).", "Measured: volume 12.32 Å³/atom (diffraction)."], "notes_on_the_results": {"notes": ["Another structure of this formula, one built by analogy with a form of TaNi₃, in space group P2_1/m, lies 3 meV per atom above the crystal, which counts as a tie, and has nearly the same volume.", "No lower state came from starting with parallel or opposed spins."]}, "run_times": {"relaxation_and_ground_state": ["r²SCAN single point, 11 runs (8 atoms): from 7 s (336 k-points, light settings) to 2.1 min (336 k-points, spin-polarised, light settings) on 4 vCPUs (AMD EPYC), summing to 11 min.", "r²SCAN single point (16 atoms, 168 k-points, spin-polarised, light settings): 24 s on 16 vCPUs (AMD EPYC).", "r²SCAN relaxation (8 atoms, 420 k-points, 5 steps): 16 s on 16 vCPUs (AMD EPYC).", "r²SCAN single point with band energies (8 atoms, 490 k-points, bands at 360 k-points): 11 s on 16 vCPUs (AMD EPYC).", "Together these used 59 vCPU-minutes."]}}